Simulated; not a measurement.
{"formula": "In3O3(PO4)", "space_group": "R3m", "property": "lattice thermal conductivity", "of": {"temperature_K": 600}, "method": {"name": "the phonons' Boltzmann equation with three-phonon, four-phonon and isotope scattering, and wave-like tunnelling between branches, on forces from r²SCAN", "program": "The DFT code, phono3py 4.13 and FourPhonon 1.3, with our own scripts for the force constants", "known_error": "In our tests near 300 K, some in PBEsol, crystals that were too anharmonic for this method or had imaginary modes came out at 0.3 to 4 times the measured value."}, "notes": ["The crystal is taken as perfectly ordered, and any mixing of its elements on one kind of site, as in a solid solution, would usually lower the conductivity, and greatly if their masses differ widely.", "An element's sites are numbered in the order in which the structure lists them.", "Wavevectors q are in the reciprocal axes of the conventional cell.", "The remaining notes are on the crystal's structure and ground state.", "The gap in r²SCAN is typically 20 to 30% too narrow, by our tests."], "caution": "Some of these results are doubtful; see the notes after them.", "structure": {"cell": {"a": 8.446, "c": 7.427}, "sites": [["In", "9b", 0.135, 0.865, 0], ["P", "3a", 0, 0, 0.6033], ["O", "3a", 0, 0, 0.8164], ["O", "9b", 0.2089, 0.7911, 0.772], ["O", "9b", 0.2329, 0.7671, 0.2102]], "relaxed_in": "r²SCAN", "starting_structure": "a calculated one from the Alexandria database"}, "values": {"conductivity_W_per_m_K": null}, "ground_state": {"method": "r²SCAN", "program": "dft", "energy_above_hull_meV_per_atom": 70, "magnetic_order": "none"}, "notes_on_the_results": {"notes": ["The conductivity isn't settled, since at 600 K the calculated widths of its phonons are on average 20.7% of their frequencies, counting none as over 100%, and we trust this perturbation theory only up to 8%. Without four-phonon scattering, whose calculated rates are unsure once they are so high, the mean width would be 8.5%. The fitted force constants give no imaginary phonon.", "The solution itself came to 0.99 W/(m K), as a mean over directions. That and the figures below may be far off, and count as no values. In our tests, crystals that were too anharmonic mostly came out at 0.4 to 0.9 times their measured conductivities, but CuI at 4 times. The force constants were fitted to the forces in 128 randomly displaced supercells, with Born charges found by perturbation theory with r²SCAN.", "By direction, the solution came to 1.07 W/(m K) in the plane of a and b, and 0.83 along c.", "The heat capacity is 2.68 MJ/(m³ K). In displacements as large as classical thermal motion's, the cubic forces are 21% of the harmonic ones. The strongest bonds set that figure, which says little of a loosely held atom. Over all the modes, most of which carry little heat, the phonons' widths are on average 20.7% of their frequencies, and would be 8.5% without four-phonon scattering. Four-phonon collisions make 50% of the scattering of those that carry the heat.", "Half of the heat is carried by phonons below 60 cm⁻¹, and nine tenths below 265, in a spectrum that reaches 1104 and whose widest gap runs from 725 to 896. Half is carried by free paths of over 0.70 nm, in modes that hold 3.4% of the heat capacity. Half is carried by phonons that are faster than 2.4 km/s, and half by those that live longer than 0.30 ps. These medians follow whichever modes still carry the heat, so more scattering can raise them.", "By frequency, in steps of 100 cm⁻¹ from zero, the shares of the heat are 67, 17, 8, 0, 0, 2 and 3%, with 3% above 700. By branch, counted from the lowest at each wavevector, the first 6 carry 21, 25, 11, 9, 2 and 2%, and the other 27 together 30%.", "These are the 8 modes with the largest shares of the heat on this mesh of 1,029 wavevectors, each with its number of equivalent wavevectors, its frequency, speed and lifetime, and their joint share: branch 4 at q = (0, 0, 1/7), ×2, 42 cm⁻¹, 6.4 km/s, 1.3 ps, 1.8%; branch 4 at q = (1/7, 0, 1/7), ×6, 54 cm⁻¹, 5.8 km/s, 0.57 ps, 1.6%; branch 2 at q = (2/7, 1/7, 1/7), ×12, 50 cm⁻¹, 3.6 km/s, 0.89 ps, 1.4%; branch 1 at q = (1/7, 3/7, 1/7), ×12, 38 cm⁻¹, 3.6 km/s, 0.83 ps, 1.3%; branch 1 at q = (1/7, 1/7, 0), ×6, 23 cm⁻¹, 2.2 km/s, 3.6 ps, 1.2%; branch 2 at q = (1/7, 2/7, 1/7), ×12, 43 cm⁻¹, 2.7 km/s, 1.4 ps, 1.2%; branch 1 at q = (1/7, 1/7, 1/7), ×12, 26 cm⁻¹, 2.4 km/s, 1.5 ps, 1.2%; branch 1 at q = (1/7, 0, 1/7), ×6, 18 cm⁻¹, 2.0 km/s, 3.7 ps, 1.2%. The modes nearest Γ also stand for the longer waves that the mesh misses, so their shares, and those of the lowest frequencies, depend on the mesh. The four-phonon rates are sampled at random, so the lifetime and share of a mode that is scattered mostly that way can be far off.", "It would be 64% higher without four-phonon scattering, the same with one isotope of each element, and the same by relaxation times, which treat every collision as resisting the flow. Tunnelling between modes gives 69% of it, or 0.68 W/(m K), which is left out of the shares of the heat above. In grains of 100 nm, whose walls scatter every phonon, it is 0.98 W/(m K), or 99% as much. That includes 0.68 W/(m K) of tunnelling, which was calculated again with the walls' scattering added to the modes' widths. Of the heat in those grains, tunnelling aside, half is carried below 61 cm⁻¹ and nine tenths below 267, and the lowest three branches carry 56%. With tunnelling, the conductivity within such a grain is 1.06 W/(m K) along a, 1.06 along b and 0.82 along c. Tunnelling isn't calculated again for the mean values without four-phonon scattering and with one isotope of each element, but is held at 0.68 W/(m K).", "By the fitted force constants, the lowest optical mode at Γ is 22 cm⁻¹, moving the atoms mostly perpendicular to c, with 53% of its kinetic energy on O (48% on O3) and 47% on In; and the lowest mode of the waves that double the cell, at q = (1/2, 0, 1/2), is 22 cm⁻¹, moving the atoms mostly perpendicular to c, with 54% of its kinetic energy on O (45% on O3), 35% on In and 11% on P. Under 40 cm⁻¹ the fit can be off by tens of cm⁻¹, and can hide a weak instability. A mode can be low because its atoms are heavy, so these shares needn't show which atom is held most loosely.", "At 600 K its phonons are strongly damped. Heat then also shifts their frequencies, which is left out, and can change the value by a third or more. The widths and the four-phonon share may be too high, and the conductivity too low, since the crystal has stiff bonds, with phonons up to 1104 cm⁻¹, and where such bonds swing, as in a molecular ion, this method can overstate four-phonon scattering.", "A separate calculation of its harmonic spectrum, by frozen waves, found no imaginary mode at its own wavevectors."]}, "run_times": {"this_property": ["Drawing of randomly displaced supercells: 2 s on 4 vCPUs (AMD EPYC).", "r²SCAN single point, 26 runs: from 5 s (55 atoms, 9 k-points) to 21 s (55 atoms, 12 k-points) on 16 vCPUs, summing to 4.8 min.", "r²SCAN single point, 106 runs: from 15 s (33 atoms, 2×2×2 k-mesh) to 47 s (55 atoms, 6 k-points) on 4 vCPUs (Intel Xeon), summing to 50 min.", "r²SCAN DFPT permittivity and Born charges with their ground state (11 atoms, 100 k-points, further k-points of its own for the field's response): 28 s on 16 vCPUs (Intel Xeon).", "phono3py and FourPhonon, phonon Boltzmann transport with three-phonon scattering and randomly sampled four-phonon processes, after a fit of force constants to given forces (11 atoms, 1,029 three-phonon q-points): 3.0 min on 16 vCPUs (AMD EPYC).", "Together these used 5.6 vCPU-hours."]}}